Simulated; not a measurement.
{"formula": "K4(H2P2O7)2·H2O", "space_group": "C2/c", "property": "point defect", "of": {"defect": "O vacancy", "site": ["O", "4e", 0, 0.5009, 0.25]}, "method": {"name": "DD-RSH-CAM supercell at one k-point, with the atoms held where r²SCAN left them after a search in PBEsol, and corrected for its size", "program": "VASP 6.6.1, with our DFT code for the band gap and the permittivities, and pydefect 0.10.1 for the correction", "known_error": "Seven anion vacancies' levels were 0.2 eV from measured ones on average."}, "notes": ["Only the nearest neighbours are listed, so longer bonds may be left out.", "In our tests on nine oxides of Zn, Cd or main-group metals, DD-RSH-CAM's gap was always wider than the measured one, by 0.7 eV on average. So this gap may be too wide, and levels may lie nearer one edge or both than is given.", "The remaining notes are on the crystal's structure and ground state.", "The gap in r²SCAN is typically 20 to 30% too narrow, by our tests."], "caution": "Some of these results are doubtful; see the notes after them.", "structure": {"cell": {"a": 18.031, "b": 6.925, "c": 14.262, "beta": 121.07}, "sites": [["K", "8f", 0.0164, 0.2233, 0.3961], ["K", "8f", 0.2232, 0.4079, 0.3711], ["H", "8f", 0.0494, 0.4122, 0.7868], ["H", "8f", 0.0911, 0.2983, 0.65], ["H", "8f", 0.1461, 0.2398, 0.9665], ["P", "8f", 0.1409, 0.0937, 0.7846], ["P", "8f", 0.1697, 0.4456, 0.0939], ["O", "4e", 0, 0.5009, 0.25], ["O", "8f", 0.0828, 0.1565, 0.6608], ["O", "8f", 0.1112, 0.4856, 0.1377], ["O", "8f", 0.1142, 0.1009, 0.3003], ["O", "8f", 0.148, 0.2394, 0.0389], ["O", "8f", 0.1444, 0.2548, 0.8581], ["O", "8f", 0.1751, 0.4044, 0.5224], ["O", "8f", 0.2354, 0.0826, 0.7962]], "relaxed_in": "r²SCAN", "starting_structure": "a calculated one from the Materials Project"}, "values": {"host_band_gap_eV": 10.44, "stable_charges": [2, 0], "further_charges_may_be_stable": true, "transition_levels": [{"charges": "+2/0", "above_valence_band_eV": 5.06, "below_conduction_band_eV": 5.38}]}, "ground_state": {"method": "r²SCAN", "program": "our DFT code", "energy_above_hull_meV_per_atom": 14, "magnetic_order": "none"}, "notes_on_the_results": {"notes": ["Charges from +2 to 0 were calculated, in a supercell of 116 atoms whose images lie 9.7 Å apart. There, at one mean-value k-point, away from Γ, VASP relaxed ten defect structures with PBEsol, and then, with r²SCAN, the best at each charge that the defect held. A relaxation stops, often at its first step in the second functional, once it is predicted to gain under 4 meV more in the first or 8 meV in the second, and that gain is counted. One that runs out of steps may have up to 50 meV left. The size correction (after Kumagai and Oba) uses a static permittivity of 5.0 to 5.6 by axis. Of two sites it is on the one that is lowest at a charge of +2, by 2.24 eV in PBEsol. Its other charges were started only there, and on another site its levels may differ. Of the eight sites that O has, only three were calculated.", "VASP then ran DD-RSH-CAM on three of the defect's structures and on the perfect cell, with the atoms held. Those are the states that were stable in r²SCAN or might become so, and the hybrid hasn't tested any other charge. The valence-band top is the perfect cell's highest level, moved by r²SCAN's step from its k-point to the true top, and the gap of 10.4 eV is DD-RSH-CAM's by our DFT code. DD-RSH-CAM's share of exact exchange falls from 100% at short range to 46% at long range, which is the inverse of the crystal's electronic permittivity, and is half way between at 0.3 Å.", "As the Fermi level rises through the gap, the defect's charge goes from +2 to 0. (+2/0) lies 5.06 eV above the valence-band top and 5.38 eV below the conduction-band bottom. It takes more than one electron at once (negative U), and there the charge +1 lies 2.13 eV higher. No negative state was found to be stable in the gap.", "Counting from the valence-band top, the study from r²SCAN's energies, in HSE06's gap of 7.1 eV, has (+2/0) at 2.54 eV. That puts (+2/0) 4.58 eV below HSE06's conduction-band bottom.", "At a charge of +2, one H atom nearby moves 2.4 Å away from the site, and then has 1 O at 1.01 Å. At a charge of 0, its 2 nearest H (at first 0.97 Å away) move about 0.6 Å inwards.", "At a charge of +2, DD-RSH-CAM leaves a force of 1.7 eV/Å, net of any in the perfect cell, on an atom, so that state might gain up to some tenths of an eV by relaxing.", "It didn't settle on every site, so a lower one may have been missed. No run was made at a negative charge, since the search stops where PBEsol shows no level of the defect's own for more electrons, so such a state isn't ruled out."]}, "run_times": {"this_property": ["Our DFT code, r²SCAN DFPT permittivity and Born charges with their ground state (58 atoms, 24 k-points, further k-points of its own for the field's response): 73 s on 16 vCPUs (Intel Xeon).", "Our DFT code, RPA@r²SCAN dielectric matrix at one q-point with its ground state (58 atoms, 3 k-points, 3,182 empty bands, 100 eV screening cutoff): 7.8 min on 16 vCPUs (Intel Xeon).", "Our DFT code, DD-RSH-CAM single point (58 atoms, 12 k-points): 3.9 min on 32 vCPUs (Intel Xeon).", "Our DFT code, DD-RSH-CAM's screened stand-in single point with band energies (58 atoms, 12 k-points, bands at 1 k-point): 4.1 min on 32 vCPUs (Intel Xeon).", "Our DFT code, r²SCAN single point (58 atoms, 24 k-points): 20 s on 16 vCPUs (Intel Xeon).", "Our DFT code, HSE06 single point with band energies (58 atoms, 12 k-points, bands at 1 k-point): 8.8 min on 32 vCPUs (Intel Xeon).", "Our DFT code, r²SCAN single point with band energies (58 atoms, 30 k-points, bands at 4 k-points): 28 s on 16 vCPUs (Intel Xeon).", "Our DFT code, r²SCAN DFPT Γ-point phonons, permittivity and Born charges with their ground state (58 atoms, 24 k-points, further k-points of its own for the field's response): 7.4 min on 16 vCPUs (Intel Xeon).", "pydefect, finite-size charge corrections, 9 runs: 2 to 4 s each on 4 vCPUs, summing to 25 s.", "Its runs, timed or not, include those on the perfect crystal, and the semilocal search for the defect's structures."]}}